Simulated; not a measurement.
{"formula": "C2H10Ga2Ge4N2O12", "space_group": "P-1", "property": "refractive index and optical absorption", "method": {"name": "r²SCAN+rVV10 by independent particles, moved to HSE06's gap, without excitons, local fields, phonons or spin–orbit coupling", "program": "dft", "known_error": "In our tests on 54 crystals with direct gaps over 1.2 eV, it missed the refractive index measured below the gap by 3% on average, while Abbe numbers were about a quarter too high, and absorption near the edge was often only half the measured."}, "notes": ["The remaining notes are on the crystal's structure and ground state.", "The gap in r²SCAN+rVV10 is typically 20 to 30% too narrow, by our tests."], "structure": {"cell": {"a": 7.129, "b": 7.523, "c": 7.448, "alpha": 114.32, "beta": 99.63, "gamma": 108.61}, "sites": [["N", "2i", 0.122, 0.034, 0.261], ["H", "2i", 0.0212, 0.0855, 0.332], ["H", "2i", 0.0686, 0.8733, 0.2157], ["H", "2i", 0.1674, 0.2352, 0.1291], ["H", "2i", 0.2188, 0.0057, 0.0057], ["H", "2i", 0.2758, 0.1198, 0.3693], ["Ga", "2i", 0.418, 0.1861, 0.7612], ["Ge", "2i", 0.2149, 0.5302, 0.8151], ["Ge", "2i", 0.2515, 0.6795, 0.469], ["C", "2i", 0.1127, 0.0632, 0.0759], ["O", "2i", 0.0532, 0.5237, 0.2184], ["O", "2i", 0.2124, 0.9031, 0.6218], ["O", "2i", 0.2574, 0.3288, 0.846], ["O", "2i", 0.2433, 0.5102, 0.577], ["O", "2i", 0.3742, 0.7823, 0.0332], ["O", "2i", 0.4939, 0.76, 0.4368]], "relaxed_in": "r²SCAN+rVV10", "starting_structure": "a calculated one from the Materials Project"}, "values": {"refractive_index_at_long_wavelengths": 1.67, "electronic_permittivity": 2.79, "refractive_index_at_589_nm": 1.69, "refractive_index_at_589_nm_by_polarisation": {"at 28° from b": 1.68, "at 46° from c": 1.68, "at 41° from a": 1.7}, "birefringence_at_long_wavelengths": 0.019, "birefringence_at_589_nm": 0.02, "abbe_number": 53, "onset_of_direct_absorption_at_1_per_μm_eV": 5.79, "onset_above_band_gap_eV": 0.12, "onset_of_direct_absorption_at_10_per_μm_eV": 6.31, "direct_absorption_at_589_nm_per_μm": 0, "efficiency_of_an_ideal_solar_cell_0.5_μm_thick_by_direct_absorption_percent": 0.0}, "ground_state": {"method": "r²SCAN+rVV10", "program": "dft", "energy_above_hull_meV_per_atom": 56, "magnetic_order": "none"}, "notes_on_the_results": {"notes": ["Every transition is moved up by 1.25 eV, which makes the least direct gap 5.75 eV, as in HSE06. The band gap in HSE06 is 5.67 eV, and without phonons nothing is absorbed between the two.", "The transition across r²SCAN+rVV10's least direct gap, at Γ, is allowed: its Kane energy 2|p|²/m is 1.18 eV, as a mean over polarisations. That is summed over the 2 transitions within about 0.03 eV of the lowest.", "Some polarisation reaches 1 per μm at 5.75 eV, and at 5.93 eV all of them do, a spread of 0.19 eV. The first polarisation lies at 48° from b and the last at 27° from c, 90° apart.", "Up to 13 eV, the mean ε₂, smoothed, has a peak of 1.6 at 8.8 eV.", "The onsets share the error of HSE06's gap. In our tests on crystals other than halides to which it gave 4 to 6 eV, HSE06 missed 14 measured band gaps by 0.4 eV on average, nearly always too narrow, and 28 edges of absorption by as much, either way."]}, "run_times": {"this_property": ["HSE06 single point with band energies (32 atoms, 3×3×3 k-mesh, bands at 7 k-points): 47 s on 16 vCPUs (AMD EPYC).", "r²SCAN+rVV10 single point with independent-particle optics, 2 runs (32 atoms, 4×4×4 k-mesh): 23 s (1 k-point for the optics, 49 empty bands) and 5.1 min (79 empty bands) on 16 vCPUs (AMD EPYC).", "Together these used 1.7 vCPU-hours."]}}